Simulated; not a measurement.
{"formula": "KIO4", "space_group": "I4_1/a", "property": "point defect", "of": {"defect": "interstitial K"}, "method": {"name": "HSE06 supercell at one k-point, with the atoms held where r²SCAN left them after a search in PBEsol, and corrected for its size", "program": "VASP 6.6.1, with our DFT code for the band gap and the permittivities, and pydefect 0.10.1 for the correction"}, "notes": ["Charges from +1 to −1 were calculated, in a supercell of 60 atoms whose images lie 11.0 Å apart. There, at one mean-value k-point, away from Γ, VASP relaxed eight defect structures with PBEsol, and then, with r²SCAN, the best at each charge that the defect held. A relaxation stops, often at its first step in the second functional, once it is predicted to gain under 4 meV more in the first or 8 meV in the second, and that gain is counted. One that runs out of steps may have up to 50 meV left. The size correction (after Kumagai and Oba) uses a static permittivity of 5.4 to 5.9 by axis.", "Only its likeliest places were calculated, so a lower one may have been missed. Only the nearest neighbours are listed, so longer bonds may be left out.", "The remaining notes are on the crystal's structure and ground state.", "The gap in r²SCAN is typically 20 to 30% too narrow, by our tests."], "caution": "Some of these results are doubtful; see the notes after them.", "values": {"host_band_gap_eV": 4.44, "stable_charges": [1, 0], "further_charges_may_be_stable": true, "transition_levels": [{"charges": "+1/0", "above_valence_band_eV": null, "below_conduction_band_eV": null}]}, "structure": {"origin_choice": 2, "cell": {"a": 5.746, "c": 12.481}, "sites": [["K", "4a", 0, 0.25, 0.125], ["I", "4b", 0, 0.25, 0.625], ["O", "16f", 0.1334, 0.0314, 0.7046]], "relaxed_in": "r²SCAN", "starting_structure": "a calculated one from the Materials Project"}, "ground_state": {"method": "r²SCAN", "program": "our DFT code", "energy_above_hull_meV_per_atom": 78, "magnetic_order": "none"}, "notes_on_the_results": {"notes": ["VASP then ran HSE06 on two of the defect's structures and on the perfect cell, with the atoms held. Those are the states that were stable in r²SCAN or might become so, and the hybrid hasn't tested any other charge. The valence-band top is the perfect cell's highest level, moved by r²SCAN's step from its k-point to the true top, and the gap of 4.4 eV is HSE06's by our DFT code. These values leave out spin–orbit coupling, which hardly changes the ground state's gap.", "As the Fermi level rises through the gap, the defect's charge goes from +1 to 0. (+1/0) isn't settled: at a charge of 0, the study in r²SCAN, with self-interaction taken out, traps its electron, and the hybrid binds it less than that study does, and by under 0.6 eV if at all, on a structure from that study. It isn't known whether the defect can turn negative.", "Counting from the valence-band top, the study from r²SCAN's energies, in the same gap, has (+1/0) at 2.98 eV. That study's energy at a charge of 0 isn't plain r²SCAN's, whose self-interaction tends to spread a carrier. The trapped electron's energy is taken from its orbital, as calculated in the same structure without that carrier. Not all of that study's levels are settled.", "At a charge of +1, it has 6 O at 2.50 to 2.77 Å.", "With self-interaction taken out, the study in r²SCAN traps an electron 1.45 eV from the conduction-band bottom, at a charge of 0. Methods can differ by half an eV or more on such a carrier, even on one structure.", "These further numbers aren't settled. A state at a charge of 0 isn't counted, since a carrier is bound less than in r²SCAN with its self-interaction taken out. If it is counted, then by HSE06's own states, at +1 and 0, (+1/0) lies 0.53 eV below the conduction-band bottom.", "No starting structure put a second electron into the first one's distortion, so a state with two may lie lower than any here, which would deepen its level or add one.", "HSE06 often makes so wide a gap too narrow, by a few tenths of an eV or, in the widest, by over 2 eV, so levels may lie further from one edge or both than is given, and one just inside the true gap may be missed."], "on_the_method": {"known_error": "This sort of defect wasn't checked systematically, but donors' levels deeper than 0.1 eV were 0.3 eV from measured ones on average, and anion vacancies' 0.5 eV."}}, "run_times": {"this_property": ["Our DFT code, r²SCAN single point (12 atoms, 4×4×4 k-mesh): 11 s on 4 vCPUs (Intel Xeon).", "Our DFT code, HSE06 single point with band energies (12 atoms, 32 k-points, bands at 1 k-point): 17 s on 16 vCPUs (AMD EPYC).", "Our DFT code, r²SCAN single point with band energies (12 atoms, 5×5×5 k-mesh, bands at 4 k-points): 13 s on 4 vCPUs (Intel Xeon).", "Our DFT code, r²SCAN DFPT Γ-point phonons, permittivity and Born charges with their ground state (12 atoms, 4×4×4 k-mesh, further k-points of its own for the field's response): 17 s on 16 vCPUs (AMD EPYC).", "pydefect, finite-size charge corrections, 17 runs: 2 to 3 s each on 4 vCPUs, summing to 40 s.", "Its runs, timed or not, include those on the perfect crystal, and the semilocal search for the defect's structures."]}}